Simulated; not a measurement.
{"formula": "TaNiRhZn", "space_group": "F-43m", "property": "Bader charges", "method": {"name": "r²SCAN, with Bader's analysis of the density", "program": "our DFT code", "known_error": "In our tests on over 100 crystals, our DFT code's and VASP's mean charges of an element differed by 0.01 e in the median, and by about 0.3 e at most, in perchlorates, where our DFT code's match a calculation with all the electrons."}, "notes": ["A Bader charge is not an oxidation state: in a salt it's usually smaller, and in an alloy it also counts how the atoms share the space.", "Our own script averages the atoms' charges, and gives any maximum of the density on a bond between two like atoms of a non-metal or metalloid to those atoms.", "Electrons between the atoms, as in an electride, count as an atom's unless the density has a maximum there.", "The values leave out spin–orbit coupling.", "The remaining notes are on the crystal's structure and ground state.", "r²SCAN can give a metal moments that are too large, or that the real one lacks, and can choose the wrong order."], "values": {"mean_charges_e": {"Ta": 1.38, "Ni": -0.43, "Rh": -1.15, "Zn": 0.21}, "mean_basin_volumes_Å3": {"Ta": 13.3, "Ni": 12.9, "Rh": 17.7, "Zn": 11.6}}, "structure": {"cell": {"a": 6.053}, "sites": [["Ta", "4a", 0, 0, 0], ["Ni", "4c", 0.25, 0.25, 0.25], ["Rh", "4d", 0.75, 0.75, 0.75], ["Zn", "4b", 0.5, 0.5, 0.5]], "relaxed_in": "r²SCAN", "starting_structure": "a calculated one from the Open Quantum Materials Database"}, "ground_state": {"method": "r²SCAN", "program": "our DFT code", "energy_above_hull_meV_per_atom": 84, "magnetic_order": "antiferromagnetic"}, "run_times": {"this_property": ["Our DFT code, r²SCAN single point with Bader charges, 2 runs (8 atoms, 2,048 k-points, spin-polarised): 28 to 33 s each on 16 vCPUs (AMD EPYC)."]}}